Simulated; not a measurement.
{"film": "amorphous In–Ga oxide (In:Ga = 1:5)", "defect": "one added H", "series": "Added H atoms in amorphous In–Ga oxide (In:Ga = 1:5), from site to site", "method": "Plane-wave PAW DFT in our DFT code, at the one k-point (¼, ¼, ¼) and at the film's own fixed lattice. r²SCAN found the structures, with the middle of a smooth cutoff at 330 eV in the searches and then at 540 eV. HSE06, DD-PBE0 and HISS are single points at those structures, at 510 eV. DD-PBE0 has 1/ε∞ = 0.298 of exact exchange, by the film's calculated ε∞, and HISS is a double range-separated hybrid. An even number of electrons was relaxed without spin, and then tested for a lower magnetic state in r²SCAN, but in the hybrids only at saddles with a narrow gap. \"HSE06, relaxed\" is no single point, but has each structure converged again in HSE06. At each charge DFT relaxed starting structures about the site, and for a full shell that stayed there a learned potential proposed more. The lowest form at the site was taken, which needn't be the lowest in the cell. Where hops were searched, it then settled, step by step, into any lower minimum that it reaches with its electrons kept, either over less than 0.2 eV or, if that minimum is no hop away, by a way no higher than its lowest hop. Values are for the settled form unless they say otherwise. H was searched throughout one sphere, of radius 3.5 Å about an O, so its forms lie at different places. At +1 it's a hydroxyl. At −1 it was searched as H⁻ on metal, and separately as a hydroxyl beside two electrons that metals trap within 4.2 Å of the H, and a level takes the lower of those in each method unless it says otherwise. That second search mostly began by drawing two metals together as the O between them made way. It had no learned potential, hops or settling, so how fast its form arises is unknown, and charge 0 wasn't started from it. A hop moves an O or H by over 1.5 Å to another site, or changes what an H is bonded to. It keeps any trapped electrons at every minimum and saddle on its way, and in r²SCAN has a barrier back of at least 0.15 eV. Its barrier is r²SCAN's highest saddle over the start, with no zero-point energy or correction for images. Where it has several, those within 0.1 eV of that one were tested too, and some lower ones, as where its prefactor is large. Its rate adds the waiting time over any of them that lengthens the wait by a quarter or more in some method. An untested one may still be the slowest. A rate is along that one way, and counts no time in any minimum but the start. A hop's end may fall further. A single hop may be undone, so these aren't the activation energies of diffusion. Climbing-image nudged elastic bands (NEBs) ran towards the likeliest neighbouring minima. A saddle was sought at each hump, and any that converged was relaxed down both sides, until saddles, or NEBs with no hump, joined the two ends, or a few rounds had run. The lowest hops found are given, with each sort of end in turn. Rates are from harmonic transition-state theory with quantum modes and no thermal expansion, times Skodje and Truhlar's tunnelling factor for a parabolic barrier. A prefactor is one saddle's rate divided by exp(−barrier/kT), so it includes the zero-point energy, which the barrier leaves out. Every method's rate has r²SCAN's prefactor, in which any other mode within 15 cm⁻¹ of zero counts as 15. The modes are the whole cell's, at the lower cutoff. Structures and charges are r²SCAN's. In, Ga and Zn count as bonded to O within 2.65, 2.35 and 2.5 Å, and to H within 2.45, 2.2 and 2.25. A bond to O is broken or made if it passes that by 0.15 Å on both sides. Coordinates are in Å from the O, the vacant site, the H or the middle of two H.", "film's_making": "The film is modelled by 8 cubic, periodic and stoichiometric cells of 180 atoms, with no surface and no hydrogen of their own. A learned potential cooled each from a melt, at 10 K/ps from 1,900 to 700 K, at no pressure. r²SCAN relaxed the cells to zero pressure, though a cube keeps a shear stress of about 1 GPa, and aged them: it put a vacancy (neutral, and +2) or a proton at each O, or a hydride beside each metal atom, relaxed, undid that and relaxed again, and kept any form that was over 0.04 eV lower with no O–O or metal–metal bond. A wider search can still find lower ones. A sputtered or ALD film isn't made so, and its structure may differ.", "known_errors": "At 34 sites r²SCAN's search was repeated with twice the effort and another seed. Of their 50 lowest barriers, 37 stayed within 0.05 eV. The rest moved by a median of 24%, and three several-fold, mostly as the defect began in another form. At the full cutoff and with opposite finite differences, 12 hops' r²SCAN prefactors moved by 0.08 of a decade (root mean square; 20%), but the harmonic approximation itself wasn't tested. Converged again in cells eight times as large, in r²SCAN at the lower cutoff, 61 barriers moved by 0.10 eV (root mean square; 12% of their mean), and most where the defect rearranges the film widely. Nine more had saddles whose filled level lay over r²SCAN's conduction edge or within 0.3 eV of it, and at least four of those ionised. Even with their electrons kept at the defect, the nine fell by 25% on average (17% in HSE06 at those structures), and two by over 75%. At the same structures, 31 r²SCAN barriers differed in VASP by 0.05 eV (root mean square; 6%). Against the RPA at the same structures, 36 barriers of defects with H were on average 12% lower in r²SCAN, and 7 to 8% in HSE06 and DD-PBE0, while HISS's scattered by 12%. For 24 of bare vacancies, the root mean square difference was 5% in HSE06 and DD-PBE0, 10% in r²SCAN and 14% in HISS. ", "lab_check": "We found no measurement of single hops in a film, or of H⁻'s, so only H⁺'s long-range diffusion was tested. For H⁺ in crystalline In₂O₃, HSE06's diffusivity at 450 °C was 6 times the measured one, within our bar of 30 times, but its activation energy was 44% (0.21 eV) too high, which misses our bar of 25%. In amorphous InGaZnO₄, HSE06's diffusivity (a geometric mean of eight cells) was off from four measured ones by a factor of 12 (from the logarithms' root mean square), within the bar of 30, being about 12 times too low at 100 °C and 19 times too high at 400. Its activation energy was 54% (0.44 eV) over the slope through those four, which misses the bar of 25%, and the other methods' were 46 to 68% over. The search was widened after the first comparison, in which HSE06 had a factor of 14 and 61%. The four are from one study, by way of a later paper's figure, of films rich in H whose ratio we took to be 1:1:1, and don't lie on one line: deuterium's slope up to 200 °C is 0.89 eV, and H's from 300 °C is 1.29. In crystalline ZnO, where we set no bar as measured slopes disagree, HSE06's diffusivity at 300 °C was about 85 times two measured ones, which traps may lower. Models of films' anneals and transistors' drift that were built on like calculations have missed their tests against measurements.", "cell": {"atoms": "In12 Ga60 O108", "side_Å": 12.98, "film's_density_g/cm³": 5.5}, "site": "cell 2, site 84, an O that was chosen at random, apart from its cell's others", "charges": [{"charge": "+1", "start": {"hydrogen_is": "a hydroxyl", "hydrogen": [{"nearest_O_Å": 0.999, "next_O_Å": 1.73, "between_those_O_Å": 2.72, "nearest_O's_metals": "Ga at 1.91 Å (4 O), Ga at 1.97 Å (5 O)", "Bader_charge_e": 0.62}]}, "search": "18 relaxations at neighbouring places, 37 NEBs and 48 saddles", "hops": [{"hop": "the proton moves to another O", "saddles_on_the_way": 1, "H_moves_Å": [1.81], "film's_change": {"furthest_move": "O by 0.45 Å", "bonds_made": "1 In–O"}, "saddle": {"its_unstable_mode_moves_most": "H", "hydrogen": [{"nearest_O_Å": 1.165, "next_O_Å": 1.26, "between_those_O_Å": 2.38, "nearest_O's_metals": "Ga at 1.85 Å (4 O), In at 2.12 Å (6 O), In at 2.34 Å (6 O)", "Bader_charge_e": 0.63}], "atoms_within_3.5_Å_of_the_moving_H_xyz": "H 0.00 0.00 0.00; O -0.13 0.87 -0.76; O -0.16 -0.66 1.07; In -1.67 1.12 0.99; Ga 1.54 -1.42 1.09; O 1.81 -1.43 -0.76; Ga -0.61 0.24 -2.43; O 0.11 2.28 1.66; In 1.03 2.63 -0.61; O 2.42 0.60 1.56; O -2.87 0.35 -0.60; In -1.50 -1.95 2.08; O -0.94 -1.56 -2.68; O -2.55 -0.13 2.36", "imaginary_wavenumber_cm⁻¹": 606}, "end": {"hydrogen_is": "a hydroxyl", "hydrogen": [{"nearest_O_Å": 0.974, "next_O_Å": 2.28, "between_those_O_Å": 2.72, "nearest_O's_metals": "Ga at 1.95 Å (5 O), In at 2.15 Å (5 O), In at 2.36 Å (6 O)", "Bader_charge_e": 0.61}]}, "end_over_the_start_eV": {"r²SCAN": 0.23, "HSE06": 0.24, "DD-PBE0": 0.24, "HISS": 0.24, "HSE06, relaxed": 0.25}, "barrier_eV": {"r²SCAN": 0.47, "HSE06": 0.53, "DD-PBE0": 0.56, "HISS": 0.62, "HSE06, relaxed": 0.53}, "barrier's_range_across_methods": {"eV": 0.15, "percent_of_their_mean": 28}, "zero-point_change_eV": -0.15, "rates": {"100 °C": {"prefactor_THz": 990.0, "log10_of_the_rate_per_second": {"r²SCAN": 8.6, "HSE06": 7.9, "DD-PBE0": 7.5, "HISS": 6.6, "HSE06, relaxed": 7.8}, "range_in_decades": 2.0, "H's_rate_over_D's": 3.5}, "250 °C": {"prefactor_THz": 310.0, "log10_of_the_rate_per_second": {"r²SCAN": 9.9, "HSE06": 9.4, "DD-PBE0": 9.1, "HISS": 8.5, "HSE06, relaxed": 9.4}, "range_in_decades": 1.5, "H's_rate_over_D's": 2.4}, "400 °C": {"prefactor_THz": 180.0, "log10_of_the_rate_per_second": {"r²SCAN": 10.7, "HSE06": 10.3, "DD-PBE0": 10.1, "HISS": 9.6, "HSE06, relaxed": 10.3}, "range_in_decades": 1.1, "H's_rate_over_D's": 2.0}}}, {"hop": "the proton moves to another O", "saddles_on_the_way": 1, "H_moves_Å": [2.52], "film's_change": {"furthest_move": "O by 0.54 Å", "move_over_0.5_Å": "1 O", "bonds_broken": "1 Ga–O", "bonds_made": "1 In–O"}, "saddle": {"its_unstable_mode_moves_most": "H", "hydrogen": [{"nearest_O_Å": 1.223, "next_O_Å": 1.23, "between_those_O_Å": 2.42, "nearest_O's_metals": "Ga at 1.88 Å (5 O), Ga at 1.89 Å (4 O)", "Bader_charge_e": 0.62}], "atoms_within_3.5_Å_of_the_moving_H_xyz": "H 0.00 0.00 0.00; O 0.95 0.75 0.16; O -0.66 -1.01 -0.22; Ga 1.08 -1.93 0.67; Ga 0.73 0.96 2.01; In -0.05 -0.71 -2.24; O 0.24 -1.12 2.13; O 1.75 -1.62 -1.12; O -0.98 1.55 2.11; O -1.69 0.69 -2.17; Ga -2.27 -1.78 0.40; Ga 2.52 1.59 -0.49; Ga -1.38 2.49 -1.74; O -0.95 3.26 -0.16", "imaginary_wavenumber_cm⁻¹": 1015}, "end": {"hydrogen_is": "a hydroxyl", "hydrogen": [{"nearest_O_Å": 0.975, "next_O_Å": 2.04, "between_those_O_Å": 3.0, "nearest_O's_metals": "Ga at 1.87 Å (4 O), In at 2.17 Å (6 O)", "Bader_charge_e": 0.6}]}, "end_over_the_start_eV": {"r²SCAN": -0.13, "HSE06": -0.12, "DD-PBE0": -0.13, "HISS": -0.15, "HSE06, relaxed": -0.11}, "barrier_eV": {"r²SCAN": 0.63, "HSE06": 0.64, "DD-PBE0": 0.65, "HISS": 0.68, "HSE06, relaxed": 0.64}, "barrier's_range_across_methods": {"eV": 0.05, "percent_of_their_mean": 7}, "zero-point_change_eV": -0.14, "rates": {"100 °C": {"prefactor_THz": 980.0, "log10_of_the_rate_per_second": {"r²SCAN": 6.5, "HSE06": 6.4, "DD-PBE0": 6.2, "HISS": 5.9, "HSE06, relaxed": 6.3}, "range_in_decades": 0.6, "H's_rate_over_D's": 5.2}, "250 °C": {"prefactor_THz": 250.0, "log10_of_the_rate_per_second": {"r²SCAN": 8.3, "HSE06": 8.3, "DD-PBE0": 8.1, "HISS": 7.9, "HSE06, relaxed": 8.2}, "range_in_decades": 0.5, "H's_rate_over_D's": 3.0}, "400 °C": {"prefactor_THz": 130.0, "log10_of_the_rate_per_second": {"r²SCAN": 9.4, "HSE06": 9.3, "DD-PBE0": 9.2, "HISS": 9.0, "HSE06, relaxed": 9.3}, "range_in_decades": 0.4, "H's_rate_over_D's": 2.4}}}, {"hop": "the proton moves to another O", "saddles_on_the_way": 2, "H_moves_Å": [4.09], "film's_change": {"furthest_move": "Ga by 0.65 Å", "move_over_0.5_Å": "2 Ga and 1 O", "bonds_broken": "2 Ga–O", "bonds_made": "2 In–O"}, "saddle": {"its_unstable_mode_moves_most": "H", "hydrogen": [{"nearest_O_Å": 0.983, "next_O_Å": 1.84, "between_those_O_Å": 2.59, "nearest_O's_metals": "In at 2.13 Å (5 O), In at 2.27 Å (6 O), Ga at 2.34 Å (5 O)", "Bader_charge_e": 0.61}], "atoms_within_3.5_Å_of_the_moving_H_xyz": "H 0.00 0.00 0.00; O -0.15 -0.75 -0.62; O -0.94 1.57 0.23; Ga -1.38 -1.45 1.33; In -2.02 0.21 -1.49; O 0.50 -1.49 2.01; Ga 0.62 2.47 -0.25; In 1.31 -0.49 -2.15; O 1.18 1.63 -1.79; O -2.76 -0.67 0.25; O 1.67 2.05 1.20; Ga -1.25 1.90 2.02; Ga -0.83 -2.83 -1.43; O -1.33 -3.08 0.46; O -0.05 1.10 3.30", "imaginary_wavenumber_cm⁻¹": 108}, "end": {"hydrogen_is": "a hydroxyl", "hydrogen": [{"nearest_O_Å": 0.981, "next_O_Å": 1.83, "between_those_O_Å": 2.71, "nearest_O's_metals": "Ga at 2.02 Å (5 O), In at 2.14 Å (5 O), In at 2.38 Å (6 O)", "Bader_charge_e": 0.63}]}, "end_over_the_start_eV": {"r²SCAN": 0.61, "HSE06": 0.62, "DD-PBE0": 0.61, "HISS": 0.56, "HSE06, relaxed": 0.62}, "barrier_eV": {"r²SCAN": 0.83, "HSE06": 0.85, "DD-PBE0": 0.83, "HISS": 0.77, "HSE06, relaxed": 0.85}, "barrier's_range_across_methods": {"eV": 0.07, "percent_of_their_mean": 9}, "zero-point_change_eV": -0.04, "rates": {"100 °C": {"prefactor_THz": 160.0, "log10_of_the_rate_per_second": {"r²SCAN": 2.9, "HSE06": 2.8, "DD-PBE0": 2.9, "HISS": 3.7, "HSE06, relaxed": 2.8}, "range_in_decades": 1.0, "H's_rate_over_D's": 1.1}, "250 °C": {"prefactor_THz": 160.0, "log10_of_the_rate_per_second": {"r²SCAN": 6.2, "HSE06": 6.0, "DD-PBE0": 6.2, "HISS": 6.7, "HSE06, relaxed": 6.0}, "range_in_decades": 0.7, "H's_rate_over_D's": 1.1}, "400 °C": {"prefactor_THz": 160.0, "log10_of_the_rate_per_second": {"r²SCAN": 8.0, "HSE06": 7.9, "DD-PBE0": 8.0, "HISS": 8.4, "HSE06, relaxed": 7.9}, "range_in_decades": 0.5, "H's_rate_over_D's": 1.0}}}]}, {"charge": "−1", "start": {"hydrogen_is": "H on metal", "hydrogen": [{"nearest_O_Å": 2.483, "its_metals": "In at 1.73 Å (4 O), In at 1.97 Å (5 O)", "Bader_charge_e": -0.38}]}, "search": "43 relaxations at neighbouring places, 25 NEBs and 38 saddles", "ionising": "It can give electrons to the conduction band, as it becomes a hydroxyl. In r²SCAN the lowest such way found has its top 1.46 eV over the start. That is only an upper bound, and has no rate, since the band lies well over its true edge at this k-point.", "hops": [{"hop": "H moves among the metals", "saddles_on_the_way": 2, "H_moves_Å": [3.05], "film's_change": {"furthest_move": "O by 2.04 Å", "move_over_0.5_Å": "6 O and 2 Ga", "bonds_broken": "1 In–O and 5 Ga–O", "bonds_made": "1 In–O and 4 Ga–O"}, "saddle": {"its_unstable_mode_moves_most": "O", "hydrogen": [{"nearest_O_Å": 2.145, "its_metals": "In at 1.75 Å (4 O), In at 2.05 Å (6 O)", "Bader_charge_e": -0.37}], "moving_O's_metals": "Ga at 1.85 Å (4 O), Ga at 1.99 Å (5 O), In at 2.29 Å (6 O)", "atoms_within_3.5_Å_of_the_moving_O_xyz": "O 0.00 0.00 0.00; Ga -0.81 -1.66 -0.03; Ga 0.47 1.81 -0.67; In -0.62 1.17 1.87; H -2.34 0.56 0.96; O 1.22 2.01 1.09; Ga 2.18 -0.54 -1.40; O 1.36 0.98 -2.13; O -1.20 2.54 0.24; O 0.10 -2.64 1.20; O -0.58 -2.27 -1.75; O 2.56 -1.95 -0.26; Ga 1.79 -2.27 1.59; O -2.55 -2.16 0.36; Ga 2.69 1.14 1.72; O 2.68 -0.70 2.02; O -1.93 -0.41 2.83", "imaginary_wavenumber_cm⁻¹": 76}, "end": {"hydrogen_is": "H on metal", "hydrogen": [{"nearest_O_Å": 2.528, "its_metals": "Ga at 1.60 Å (4 O), In at 2.38 Å (5 O)", "Bader_charge_e": -0.44}]}, "end_over_the_start_eV": {"r²SCAN": 0.1, "HSE06": 0.09, "DD-PBE0": 0.08, "HISS": 0.05, "HSE06, relaxed": 0.07}, "barrier_eV": {"r²SCAN": 0.9, "HSE06": 0.81, "DD-PBE0": 0.79, "HISS": 0.73, "HSE06, relaxed": 0.82}, "barrier's_range_across_methods": {"eV": 0.17, "percent_of_their_mean": 21}, "zero-point_change_eV": 0.03, "rates": {"100 °C": {"prefactor_THz": 2.7, "log10_of_the_rate_per_second": {"r²SCAN": 0.3, "HSE06": 1.5, "DD-PBE0": 1.8, "HISS": 2.6, "HSE06, relaxed": 1.4}, "range_in_decades": 2.3, "H's_rate_over_D's": 1.1}, "250 °C": {"prefactor_THz": 3.5, "log10_of_the_rate_per_second": {"r²SCAN": 3.9, "HSE06": 4.7, "DD-PBE0": 5.0, "HISS": 5.5, "HSE06, relaxed": 4.7}, "range_in_decades": 1.6, "H's_rate_over_D's": 1.1}, "400 °C": {"prefactor_THz": 3.8, "log10_of_the_rate_per_second": {"r²SCAN": 5.9, "HSE06": 6.5, "DD-PBE0": 6.7, "HISS": 7.1, "HSE06, relaxed": 6.5}, "range_in_decades": 1.3, "H's_rate_over_D's": 1.0}}}, {"hop": "H moves among the metals", "saddles_on_the_way": 2, "H_moves_Å": [2.15], "film's_change": {"furthest_move": "O by 1.91 Å", "move_over_0.5_Å": "4 O and 2 Ga", "bonds_broken": "5 Ga–O", "bonds_made": "1 In–O and 2 Ga–O"}, "saddle": {"its_unstable_mode_moves_most": "H", "hydrogen": [{"nearest_O_Å": 2.279, "its_metals": "In at 2.03 Å (4 O), Ga at 2.10 Å (3 O), In at 2.20 Å (6 O)", "Bader_charge_e": -0.48}], "atoms_within_3.5_Å_of_the_moving_H_xyz": "H 0.00 0.00 0.00; In -0.90 -0.48 -1.75; Ga 1.09 1.37 1.16; In 1.69 -1.36 -0.40; O 1.33 -0.34 1.82; O 1.08 0.10 -2.05; O -2.06 -1.12 0.83; O -2.16 1.08 -0.94; O 1.86 1.99 -0.37; In -0.49 -1.74 2.08; O 0.35 -2.87 0.43; Ga -3.01 0.41 0.57; O -0.11 2.38 2.11; Ga 1.79 1.83 -2.30", "imaginary_wavenumber_cm⁻¹": 304}, "end": {"hydrogen_is": "H on metal", "hydrogen": [{"nearest_O_Å": 2.339, "its_metals": "Ga at 1.57 Å (3 O), Ga at 2.11 Å (4 O)", "Bader_charge_e": -0.47}]}, "end_over_the_start_eV": {"r²SCAN": -0.25, "HSE06": -0.3, "DD-PBE0": -0.34, "HISS": -0.46, "HSE06, relaxed": -0.31}, "barrier_eV": {"r²SCAN": 0.9, "HSE06": 0.87, "DD-PBE0": 0.87, "HISS": 0.87, "HSE06, relaxed": 0.86}, "barrier's_range_across_methods": {"eV": 0.05, "percent_of_their_mean": 5}, "zero-point_change_eV": -0.05, "rates": {"100 °C": {"prefactor_THz": 86.0, "log10_of_the_rate_per_second": {"r²SCAN": 1.7, "HSE06": 2.1, "DD-PBE0": 2.2, "HISS": 2.2, "HSE06, relaxed": 2.4}, "range_in_decades": 0.6, "H's_rate_over_D's": 1.7}, "250 °C": {"prefactor_THz": 65.0, "log10_of_the_rate_per_second": {"r²SCAN": 5.1, "HSE06": 5.4, "DD-PBE0": 5.4, "HISS": 5.4, "HSE06, relaxed": 5.6}, "range_in_decades": 0.4, "H's_rate_over_D's": 1.5}, "400 °C": {"prefactor_THz": 57.0, "log10_of_the_rate_per_second": {"r²SCAN": 7.0, "HSE06": 7.2, "DD-PBE0": 7.2, "HISS": 7.2, "HSE06, relaxed": 7.3}, "range_in_decades": 0.3, "H's_rate_over_D's": 1.3}}}], "notes": ["The search ended while the defect was still finding lower forms, so few of this one's hops were tried."]}], "note_on_the_runs": "A run of rough relaxations has up to four, with the time of all and the steps of the longest.", "run_times": ["rough r²SCAN relaxations of a search, in our DFT code, 17 runs (181 atoms): 212 to 1,886 s each on 4 vCPUs (AMD EPYC, AMD EPYC 9755, Intel Xeon).", "rough r²SCAN bands, with their saddles and descents, in our DFT code, 42 runs (181 atoms): 442 to 2,385 s each on 8 vCPUs (AMD EPYC, AMD EPYC 9755, Intel Xeon).", "rough r²SCAN bands, with their saddles and descents, in our DFT code, 20 runs (181 atoms): 260 to 7,840 s each on 4 vCPUs (AMD EPYC, Intel Xeon).", "r²SCAN saddle search and single point, in our DFT code, 6 runs (181 atoms): 225 to 588 s each on 8 vCPUs (AMD EPYC, AMD EPYC 9755, Intel Xeon).", "single points in HSE06, DD-PBE0, HISS, with the search for lower states, in our DFT code, 10 runs (181 atoms): 39 to 78 s each on one H100.", "HSE06 saddle search and single point, in our DFT code, 5 runs (181 atoms): 33 to 39 s each on one H100.", "r²SCAN relaxation and single point, in our DFT code, 5 runs (181 atoms): 202 to 338 s each on 8 vCPUs (AMD EPYC, AMD EPYC 9755, Intel Xeon).", "HSE06 relaxation and single point, in our DFT code, 5 runs (181 atoms): 23 to 36 s each on one H100.", "the whole cell's rough r²SCAN force constants, by finite differences, in our DFT code, 8 runs (181 atoms): 198 to 313 s each on one H100.", "single points in r²SCAN, HSE06, DD-PBE0, HISS, with the search for lower states, in our DFT code, 2 runs (181 atoms): 43 to 50 s each on one H100."]}